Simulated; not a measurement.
{"formula": "LiNb3O8", "space_group": "P2_1/c", "property": "surface energy and band edges", "of": {"face": "(0 0 1)", "termination": "O, with O at 1.30 Å beneath it as cut"}, "method": {"name": "r²SCAN on a slab, with HSE06 for the band edges that are marked so", "program": "dft", "known_error": "In our tests on ten faces, ionisation energies were on average 0.4 eV off in HSE06 and 0.8 in r²SCAN, and up to 1.1 and 1.7 too low (MgO), and seven faces' affinities 0.3 and 0.4 eV off on average, and up to 0.9 and 1.2; the surface energy is untested."}, "notes": ["The band edges are the crystal's own, and leave out the face's states in the gap.", "The cut isn't flat, but goes round some atoms.", "The cut breaks 10.6 Li–O (2.10 to 2.11 Å) and 5.3 Nb–O (2.14 Å) bonds per nm², for the two new faces together.", "The slab is bare and stoichiometric. A learned potential (PET-OMat) chose its cut and starting positions, from which r²SCAN relaxed it, with its middle held. A reconstruction may have been missed.", "The remaining notes are on the crystal's structure and ground state.", "In a wide-gap oxide of Ti, V, Nb, Ta, Mo or W, the gap in r²SCAN is typically 0 to 15% below the measured edge of absorption, by our tests."], "values": {"surface_energy_J_per_m2": 0.74, "ionisation_energy_eV": 8.99, "electron_affinity_eV": 5.39, "ionisation_energy_hse06_eV": 9.81, "electron_affinity_hse06_eV": 5.17, "gap_at_face_eV": 3.42, "filled_surface_states_above_valence_top_eV": 0.18, "tensile_surface_stress_averaged_over_directions_N_per_m": 0.1, "outer_atoms_move_out_from_slab_middle_A": {"O": 0.01}}, "structure": {"cell": {"a": 7.492, "b": 5.025, "c": 15.329, "beta": 107.31}, "sites": [["Li", "4e", 0.2393, 0.2425, 0.0793], ["Nb", "4e", 0.0189, 0.7416, 0.1649], ["Nb", "4e", 0.2516, 0.7452, 0.4258], ["Nb", "4e", 0.4912, 0.2333, 0.3314], ["O", "4e", 0.0003, 0.0625, 0.0986], ["O", "4e", 0.0851, 0.584, 0.7837], ["O", "4e", 0.1479, 0.0667, 0.451], ["O", "4e", 0.2364, 0.5973, 0.155], ["O", "4e", 0.279, 0.0813, 0.8451], ["O", "4e", 0.3527, 0.6031, 0.5395], ["O", "4e", 0.4143, 0.0678, 0.2177], ["O", "4e", 0.4613, 0.578, 0.8994]], "relaxed_in": "r²SCAN", "starting_structure": "a measured one from the Crystallography Open Database", "slab": {"atoms": 96, "thickness_A": 29.3, "surface_cell": {"a": 5.02, "b": 7.49, "gamma": 90.0}}}, "ground_state": {"method": "r²SCAN", "program": "dft", "energy_above_hull_meV_per_atom": 0, "magnetic_order": "none"}, "run_times": {"this_property": ["The learned potential PET-OMat, first guess at the structure, which DFT may not use (48 atoms): 14 s on 4 vCPUs (Intel Xeon).", "The learned potential PET-OMat, screening and relaxations of candidate slabs, 4 runs: from 3.9 min (at most 128 atoms, 1 face) to 18 min (at most 200 atoms, 10 faces) on 16 vCPUs, summing to 33 min.", "r²SCAN relaxation in a fixed cell, 6 runs (cell with vacuum): from 27 s (48 atoms, 12 k-points, 9 steps) to 2.8 min (144 atoms, 8 k-points, 8 steps) on 16 vCPUs (AMD EPYC), summing to 8.5 min.", "r²SCAN single point, 12 runs: from 11 s (48 atoms, 24 k-points) to 96 s (144 atoms, 8 k-points, cell with vacuum) on 16 vCPUs (AMD EPYC), summing to 6.4 min.", "r²SCAN single point with band energies, 3 runs (cell with vacuum): from 73 s (96 atoms, 12 k-points, bands at 29 k-points) to 3.3 min (144 atoms, 8 k-points, bands at 18 k-points) on 16 vCPUs (AMD EPYC), summing to 6.6 min.", "r²SCAN single point with band energies, 2 runs (48 atoms, 12 k-points, bands at 1 k-point): 20 s each on 4 vCPUs (AMD EPYC).", "HSE06 single point with band energies (48 atoms, 12 k-points, bands at 4 k-points): 61 s on 16 vCPUs (AMD EPYC).", "HSE06 single point (48 atoms, 6 k-points, cell with vacuum): 6.8 min on 16 vCPUs (AMD EPYC).", "HSE06 single point, 2 runs (96 atoms, 3 k-points, cell with vacuum): 18 min each on 32 vCPUs (AMD EPYC).", "Together these used 36 vCPU-hours.", "These runs were for 3 cuts of its faces together."]}}